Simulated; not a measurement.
{"formula": "K3Sb", "space_group": "P6_3/mmc", "property": "effective masses", "method": {"name": "r²SCAN+rVV10 without spin–orbit coupling or phonons, as the bare bands' conductivity masses, averaged over each edge's carriers at 300 K", "program": "The DFT code and BoltzTraP2 26.3.1", "known_error": "We have no test on bands as narrow as its holes', whose masses depend strongly on the functional, and whose real carriers often hop as small polarons, while in our tests the electrons' masses of 12 semiconductors were 8% off HSE06's."}, "notes": ["A carrier's mass is the harmonic mean over directions.", "The distance to the next band is the least at one k-point, among the states within 0.1 eV of the edge.", "Spin–orbit coupling on its heavy atoms can change the masses markedly.", "Spin–orbit coupling splits a degenerate valence top, and can make the holes' density-of-states mass lighter.", "The remaining notes are on the crystal's structure and ground state.", "Without spin–orbit coupling, a narrow gap in r²SCAN+rVV10 of a compound of Sb, Te, Hg or Tl can be too wide as well as too narrow.", "With spin–orbit coupling a gap in r²SCAN+rVV10 is usually too narrow, so it needn't be nearer the real one than the gap without."], "caution": "Some of these results are doubtful; see the notes after them.", "structure": {"cell": {"a": 6.029, "c": 10.675}, "sites": [["K", "2b", 0, 0, 0.25], ["K", "4f", "1/3", "2/3", 0.5832], ["Sb", "2c", "1/3", "2/3", 0.25]], "relaxed_in": "r²SCAN+rVV10", "starting_structure": "a measured one from the Crystallography Open Database"}, "values": {"electron_mass_mₑ": 0.18, "electron_masses_by_direction_mₑ": {"in the ab plane": 0.2, "along c": 0.15}, "electron_density_of_states_mass_mₑ": 0.18, "effective_density_of_conduction_states_at_300_K_per_cm3": 1.8e+18, "conduction_bottom_at": "Γ", "distance_to_the_next_conduction_band_eV": 1.94, "hole_mass_mₑ": 4.2, "hole_masses_by_direction_mₑ": {"in the ab plane": 6.0, "along c": 2.7}, "hole_density_of_states_mass_mₑ": 25, "effective_density_of_valence_states_at_300_K_per_cm3": 3.1e+21, "valence_top_at": "H", "distance_to_the_next_valence_band_eV": 0.0}, "ground_state": {"method": "r²SCAN+rVV10", "program": "dft", "energy_above_hull_meV_per_atom": 0, "magnetic_order": "none"}, "notes_on_the_results": {"notes": ["Two bands meet at the valence top.", "With spin–orbit coupling the valence top is at Γ, so the holes' masses may differ from these."]}, "run_times": {"this_property": ["r²SCAN+rVV10 single point with band energies, 2 runs (8 atoms, 75 k-points): 7 s (bands at 1 k-point) and 11 s (bands at 24 k-points) on 4 vCPUs (AMD EPYC).", "r²SCAN+rVV10 single point with band energies, 5 runs (8 atoms, 75 k-points): from 10 s (bands at 136 k-points) to 13 s (bands at 320 k-points) on 16 vCPUs (AMD EPYC), summing to 58 s.", "BoltzTraP2, band interpolation and Boltzmann transport (8 atoms, 6 bands, 617 irreducible k-points): 17 s on 4 vCPUs (Intel Xeon).", "Together these used 18 vCPU-minutes."]}}